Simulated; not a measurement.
{"formula": "La4N2Te2S", "space_group": "C2/m", "property": "infrared spectrum", "method": {"name": "r²SCAN+rVV10, from the harmonic vibrations at Γ and the Born charges, with the response to a field in r²SCAN", "program": "dft", "known_error": "In our tests of r²SCAN on 200 measured infrared and Raman lines of 41 crystals, half of the frequencies were within 1.6% and nine in ten within 7%, soft ones worst, but no intensity was compared with a measurement."}, "notes": ["By symmetry, the optical modes are 8Ag + 4Bg, seen in Raman spectra alone; and 4Au + 8Bu, seen in infrared spectra alone.", "Only a few kinds of bond are examined in naming a mode's motion, so it may also stretch others.", "The lines are at their harmonic, transverse frequencies. Stability away from Γ wasn't calculated. Intensities are areas, averaged over directions and for a mole of the formula as it's written. A relative one has the largest as 100, and is null where symmetry forbids the line. Brackets give the direction of the field that is absorbed. Only the main shares of the kinetic energy are given.", "The values leave out spin–orbit coupling.", "The remaining notes are on the crystal's structure and ground state.", "Without spin–orbit coupling, a narrow gap in r²SCAN+rVV10 of a compound of Sb, Te, Hg or Tl can be too wide as well as too narrow."], "values": {"infrared_active_lines": 12, "strongest_line_cm-1": 475, "its_intensity_km_per_mol": 3598, "total_intensity_km_per_mol": 9658, "highest_polar_longitudinal_frequency_cm-1": 576, "lines": [{"frequency_cm-1": 69, "symmetry": "Bg", "relative_intensity": null, "raman_active": true, "kinetic_energy": "Te 94%"}, {"frequency_cm-1": 75, "symmetry": "Au (∥ b)", "relative_intensity": 5, "raman_active": false, "kinetic_energy": "Te 50%, La 49%"}, {"frequency_cm-1": 75, "symmetry": "Bu (⊥ b)", "relative_intensity": 2, "raman_active": false, "kinetic_energy": "La 52%, Te 43%"}, {"frequency_cm-1": 85, "symmetry": "Ag", "relative_intensity": null, "raman_active": true, "kinetic_energy": "La 59%, Te 41%"}, {"frequency_cm-1": 90, "symmetry": "Bg", "relative_intensity": null, "raman_active": true, "kinetic_energy": "La 94%"}, {"frequency_cm-1": 90, "symmetry": "Ag", "relative_intensity": null, "raman_active": true, "kinetic_energy": "Te 97%"}, {"frequency_cm-1": 96, "symmetry": "Au (∥ b)", "relative_intensity": 1, "raman_active": false, "kinetic_energy": "La 76%, Te 21%"}, {"frequency_cm-1": 98, "symmetry": "Bu (⊥ b)", "relative_intensity": 3, "raman_active": false, "kinetic_energy": "La 69%, Te 29%"}, {"frequency_cm-1": 103, "symmetry": "Ag", "relative_intensity": null, "raman_active": true, "kinetic_energy": "La 96%"}, {"frequency_cm-1": 104, "symmetry": "Bu (⊥ b)", "relative_intensity": 9, "raman_active": false, "kinetic_energy": "Te 68%, La 32%"}, {"frequency_cm-1": 112, "symmetry": "Bg", "relative_intensity": null, "raman_active": true, "kinetic_energy": "La 100%"}, {"frequency_cm-1": 117, "symmetry": "Ag", "relative_intensity": null, "raman_active": true, "kinetic_energy": "Te 58%, La 42%"}, {"frequency_cm-1": 155, "symmetry": "Ag", "relative_intensity": null, "raman_active": true, "kinetic_energy": "La 97%"}, {"frequency_cm-1": 176, "symmetry": "Bu (⊥ b)", "relative_intensity": 10, "raman_active": false, "kinetic_energy": "S 60%, La 38%"}, {"frequency_cm-1": 185, "symmetry": "Ag", "relative_intensity": null, "raman_active": true, "kinetic_energy": "La 98%"}, {"frequency_cm-1": 186, "symmetry": "Bu (⊥ b)", "relative_intensity": 4, "raman_active": false, "kinetic_energy": "La 68%, S 30%"}, {"frequency_cm-1": 231, "symmetry": "Au (∥ b)", "relative_intensity": 19, "raman_active": false, "kinetic_energy": "S 91%"}, {"frequency_cm-1": 234, "symmetry": "Bu (⊥ b)", "relative_intensity": 18, "raman_active": false, "kinetic_energy": "S 90%"}, {"frequency_cm-1": 312, "symmetry": "Au (∥ b)", "relative_intensity": 56, "raman_active": false, "kinetic_energy": "N 94%", "motion": "stretches La–N"}, {"frequency_cm-1": 346, "symmetry": "Ag", "relative_intensity": null, "raman_active": true, "kinetic_energy": "N 97%", "motion": "stretches La–N"}, {"frequency_cm-1": 354, "symmetry": "Bg", "relative_intensity": null, "raman_active": true, "kinetic_energy": "N 100%", "motion": "stretches La–N"}, {"frequency_cm-1": 414, "symmetry": "Bu (⊥ b)", "relative_intensity": 40, "raman_active": false, "kinetic_energy": "N 89%", "motion": "stretches La–N"}, {"frequency_cm-1": 475, "symmetry": "Bu (⊥ b)", "relative_intensity": 100, "raman_active": false, "kinetic_energy": "N 94%", "motion": "stretches La–N"}, {"frequency_cm-1": 545, "symmetry": "Ag", "relative_intensity": null, "raman_active": true, "kinetic_energy": "N 97%", "motion": "stretches La–N"}]}, "structure": {"cell": {"a": 15.764, "b": 4.182, "c": 7.666, "beta": 109.65}, "sites": [["La", "4i", 0.21, 0, 0.1558], ["La", "4i", 0.4636, 0, 0.2346], ["N", "4i", 0.3281, 0, 0.0208], ["Te", "4i", 0.1319, 0, 0.5364], ["S", "2a", 0, 0, 0]], "relaxed_in": "r²SCAN+rVV10", "starting_structure": "a calculated one from the Alexandria database"}, "ground_state": {"method": "r²SCAN+rVV10", "program": "dft", "energy_above_hull_meV_per_atom": 0, "magnetic_order": "none"}, "notes_on_the_results": {"notes": ["The Born charges, as means over directions and each element's atoms, are 4.08 for La, −4.04 for N, −2.67 for Te and −2.91 for S. A line's dipole needn't follow from the mean Born charges, since their principal values run from −5.15 to −3.12 for N and from −3.60 to −2.13 for S."]}, "run_times": {"this_property": ["r²SCAN+rVV10 finite-difference Γ-point phonons with their ground state (9 atoms, 96 k-points): 75 s on 16 vCPUs (AMD EPYC).", "r²SCAN DFPT permittivity and Born charges with their ground state (9 atoms, 96 k-points, further k-points of its own for the field's response): 45 s on 16 vCPUs (AMD EPYC).", "Together these used 32 vCPU-minutes."]}}